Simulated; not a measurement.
{"formula": "AuTe2Cl", "space_group": "Cmcm", "property": "Seebeck coefficient against doping and temperature", "of": {"carriers": "holes"}, "method": {"name": "Boltzmann equation at a constant relaxation time, on r²SCAN's bands with spin–orbit coupling and without rVV10", "program": "The DFT code and BoltzTraP2 26.3.1", "known_error": "In our tests on six undoped semimetals at 300 K, it had the wrong sign in four, and missed the measured coefficients by 9 to 177 μV/K. In later tests with the DFT code on ScAs and WSi₂, whose bands overlap by over 1 eV, it had the right signs, and missed their small coefficients by up to 7 μV/K. Our only test on a doped crystal whose bands overlap by over 0.1 eV in r²SCAN was Cu₃SbSe₄, which is really a semiconductor, and there it missed measured coefficients by up to 340 μV/K. Our checks add no k-points between the lines that a note describes, so a value can occasionally be off by several times what they show, above all where many bands cross near an edge, as in a supercell."}, "notes": ["Each mass is that of one parabolic band with as many holes and the same conductivity or Seebeck coefficient. Those are of the holes alone, and count the undoped crystal's own among them.", "While one sign of carrier conducts, the coefficient depends on how the relaxation time changes with energy, and not on its length. The second set of values has scattering in proportion to the density of states, which in doped crystals missed measurements by more, nearly always falling short, and sometimes had the wrong sign. Among undoped semimetals it had the measured sign in CoSi, NbP, NbAs, TaAs and ScAs, but on r²SCAN's bands not in Fe₂VAl.", "Doping only moves the Fermi level in the static crystal's bands, which is crude at 10²¹ per cm³. Phonon drag and polarons are left out, and whether the crystal can be so doped or so heated isn't calculated."], "caution": "Some of these results are doubtful; see the notes after them.", "values": {"net_doping_per_cm3": [1e+18, 1e+19, 1e+20, 1e+21], "seebeck_coefficient_microvolt_per_K": {"300 K": [-3, -2, 8, 16], "600 K": [-4, -2, 13, 30], "900 K": [-9, -8, 10, 43]}, "seebeck_coefficient_with_scattering_by_density_of_states_microvolt_per_K": {"300 K": [53, 54, 58, 2], "600 K": [69, 68, 57, 2], "900 K": [64, 63, 54, 1]}, "seebeck_coefficient_by_axis_microvolt_per_K": {"a": {"300 K": [18, 18, 18, 13], "600 K": [27, 27, 30, 25], "900 K": [23, 24, 32, 37]}, "b": {"300 K": [-115, -117, -127, 22], "600 K": [-173, -174, -179, 45], "900 K": [-199, -200, -202, 65]}, "c": {"300 K": [-45, -44, -20, 20], "600 K": [-60, -57, -25, 38], "900 K": [-65, -62, -32, 53]}}, "conductivity_over_relaxation_time_1e18_per_ohm_m_s": {"300 K": [26, 26, 27, 76], "600 K": [29, 29, 30, 75], "900 K": [34, 34, 34, 75]}, "conductivity_over_relaxation_time_by_axis_1e18_per_ohm_m_s": {"a": {"300 K": [54, 54, 60, 140], "600 K": [58, 58, 64, 140], "900 K": [66, 66, 70, 140]}, "b": {"300 K": [0.87, 0.83, 0.43, 0.7], "600 K": [1.1, 1.0, 0.67, 0.71], "900 K": [1.3, 1.3, 0.96, 0.72]}, "c": {"300 K": [24, 24, 20, 82], "600 K": [28, 28, 25, 82], "900 K": [34, 34, 32, 80]}}, "undoped_seebeck_coefficient_microvolt_per_K": {"300 K": -3, "600 K": -4, "900 K": -9}, "undoped_seebeck_coefficient_with_scattering_by_density_of_states_microvolt_per_K": {"300 K": 52, "600 K": 69, "900 K": 64}, "undoped_seebeck_coefficient_by_axis_microvolt_per_K": {"a": {"300 K": 18, "600 K": 27, "900 K": 23}, "b": {"300 K": -115, "600 K": -173, "900 K": -199}, "c": {"300 K": -45, "600 K": -60, "900 K": -65}}, "undoped_conductivity_over_relaxation_time_1e18_per_ohm_m_s": {"300 K": 26, "600 K": 29, "900 K": 34}, "undoped_conductivity_over_relaxation_time_by_axis_1e18_per_ohm_m_s": {"a": {"300 K": 54, "600 K": 58, "900 K": 66}, "b": {"300 K": 0.88, "600 K": 1.1, "900 K": 1.3}, "c": {"300 K": 24, "600 K": 28, "900 K": 34}}, "undoped_carriers_of_each_sign_per_cm3": {"300 K": 9.6e+19, "600 K": 1.2e+20, "900 K": 1.7e+20}, "fermi_level_below_the_valence_band_top_eV": {"300 K": [0.21, 0.21, 0.25, 0.71], "600 K": [0.23, 0.23, 0.27, 0.7], "900 K": [0.25, 0.26, 0.29, 0.69]}, "conductivity_mass_in_electron_masses": {"300 K": [0.14, 0.14, 0.16, 0.37], "600 K": [0.16, 0.17, 0.18, 0.37], "900 K": [0.2, 0.2, 0.21, 0.38]}, "seebeck_mass_in_electron_masses": {"300 K": [0.28, 0.27, 0.27, 0.52], "600 K": [0.29, 0.29, 0.29, 0.5], "900 K": [0.31, 0.31, 0.31, 0.48]}, "highest_power_factor_over_relaxation_time_1e10_W_per_m_K2_s": {"300 K": null, "600 K": 6.9, "900 K": 14}, "doping_at_that_power_factor_per_cm3": {"300 K": null, "600 K": 1e+21, "900 K": 1e+21}, "seebeck_coefficient_at_that_power_factor_microvolt_per_K": {"300 K": null, "600 K": 30, "900 K": 43}, "overlap_of_these_bands_eV": 0.27}, "structure": {"cell": {"a": 4.046, "b": 11.982, "c": 8.803}, "sites": [["Au", "4c", 0, 0.088, 0.25], ["Te", "8f", 0, 0.3898, 0.551], ["Cl", "4c", 0, 0.8373, 0.25]], "relaxed_in": "r²SCAN+rVV10", "starting_structure": "a measured one from the Crystallography Open Database"}, "ground_state": {"method": "r²SCAN+rVV10", "program": "dft", "energy_above_hull_meV_per_atom": 0, "magnetic_order": "none"}, "notes_on_the_results": {"notes": ["The undoped crystal's own electrons and holes change the coefficient by 10 μV/K or more up to 10²⁰ per cm³ at 300 K, up to 10²⁰ at 600 K and up to 10²⁰ at 900 K, and the second set's often at heavier doping and lower temperature too. Those values, of which some even have their sign reversed, hang on the overlap, and on giving electrons and holes the same relaxation time. r²SCAN can close a real gap. HSE06 gives these bands no gap.", "The bands have an overlap of 0.27 eV, against an overlap of 0.23 eV without spin–orbit coupling. A narrow gap or an overlap can change much with the method, and these results with it.", "Within 0.3 eV of their top, the valence bands have maxima at a point near k = (0, 0.54, 0) (2 valleys). Here k is in the reciprocal axes of the conventional cell. Valleys with a barrier of under 15 meV between them count as one. Where two bands cross, the interpolation can make the crossing look like a valley.", "The sums count the calculated bands' states within 1.2 eV of the band edges, with BoltzTraP2's limit on the Fermi function's argument (fd._FD_XMAX) set to 60. For the second set, our script finds the mean squared velocity at each energy in bins of 0.005 meV, on up to eight randomly shifted k-meshes.", "BoltzTraP2 interpolated the bands from 2,492 k-points that symmetry leaves distinct, and misses further points near the edges by about 1 meV. The crystal's lattice planes lie up to 8.8 Å apart, so each k-point near a band edge was put on a line of 16 across the zone, at right angles to those planes. As a check, the sums were repeated with lines of half as many, and with a Fourier series that is smoother from one line to the next, and on a coarser mesh of the interpolated bands, each time with other random shifts. That changes the given tables of Seebeck coefficients and conductivities by 5% or less, with a coefficient's size taken as at least 86 μV/K and at most 500. Any that it changes by over 5%, or doesn't give, is null, as is an axis's coefficient wherever its conductivity is. So is any mass or power factor that rests on one, or itself changes by over 10%, or whose best doping isn't settled.", "If the real crystal has a gap, even HSE06 may leave it too narrow or closed, since the structure was relaxed without one, which can move the bonds that set it.", "The undoped values hang on the overlap, and the coefficient above all on the assumption that electrons and holes have the same relaxation time. At 300, 600 and 900 K the two sets disagree even in its sign, so the bands alone don't settle it.", "The values without an axis are for grains of all orientations side by side. It can conduct under 5% as well along b as it does at best, so the coefficient there is of little use, and a few carriers of the other sign can set it.", "The highest power factor is sought among the dopings of 10¹⁷ to 10²¹ per cm³ that give the coefficient the carriers' own sign, and leave the Fermi level within 0.5 eV of the overlap. At 600 and 900 K it is still rising at one of those limits. At 600 and 900 K its coefficient is under 100 μV/K in size, so the carriers' own conduction of heat would leave a poor thermoelectric.", "The remaining notes are on the crystal's structure and ground state.", "Learned potentials relaxed some other structures of this formula and put them higher, and DFT didn't calculate them, so one may still be lower."]}, "run_times": {"this_property": ["r²SCAN single point, 2 runs (8 atoms): 8 s (48 k-points) and 21 s (432 k-points) on 4 vCPUs (AMD EPYC).", "r²SCAN single point with band energies, 2 runs (8 atoms, 240 k-points): 13 s (bands at 553 k-points) and 14 s (bands at 187 k-points) on 16 vCPUs (AMD EPYC).", "r²SCAN single point with band energies, 2 runs (8 atoms, 240 k-points): 15 s (bands at 7 k-points) and 17 s (bands at 14 k-points) on 4 vCPUs (AMD EPYC).", "r²SCAN+SOC single point with band energies, 4 runs (8 atoms, 240 k-points): from 27 s (bands at 52 k-points) to 68 s (bands at 248 k-points) on 16 vCPUs (AMD EPYC), summing to 3.4 min.", "r²SCAN+SOC single point with band energies, 7 runs (8 atoms, 240 k-points): from 46 s to 3.0 min (both of those: bands at 249 k-points) on 16 vCPUs (Intel Xeon), summing to 11 min.", "BoltzTraP2, band interpolation and Boltzmann transport, 2 runs (8 atoms, 7 bands, 2,492 irreducible k-points): 1.9 to 2.4 min each on 16 vCPUs.", "BoltzTraP2, band interpolation and Boltzmann transport, 2 runs (8 atoms, 7 bands): 59 s (2,492 irreducible k-points) and 2.2 min (2,274 irreducible k-points) on 4 vCPUs (AMD EPYC).", "BoltzTraP2, band interpolation and search for valleys (8 atoms, 7 bands, 753 irreducible k-points): 29 s on 4 vCPUs (AMD EPYC).", "Together these used 5.3 vCPU-hours."]}}